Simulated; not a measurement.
{"material": "amorphous Be₀.₇Si₀.₃O₁.₃ on monolayer WS₂", "family": "amorphous insulators on monolayer channels", "design": {"channel": "WS2", "host": "Be", "guest": "Si", "share": 0.3, "nitrogen": 0}, "what": "one periodic stack of amorphous Be₀.₇Si₀.₃O₁.₃ and monolayer WS₂, with two interfaces", "formula": "Be45W12H8O87S24Si19", "method": "A stack is periodic, with one perfect trigonal prismatic sheet of 12 formula units between the two faces of a film of the insulator. The film was melted and quenched alone by the learned potential PET-MAD, with every mass set to 25 u, and four hydrogens on each face, which extra anions balance (two H₂O in an oxide). Restraints kept it within 21 Å, the anions apart, and each hydrogen on an anion near its face. That potential, with D3's dispersion, laid the sheet on the film and set the stack's height. Then r²SCAN+rVV10 relaxed its atoms for up to about eight steps at Γ, and r²SCAN at one other k-point lined up the sheet and the film's middle by the potentials at their atoms. The insulator's edges are medians over 6 cells of the glass alone, which PET-MAD quenched and r²SCAN relaxed. They are from PBE0 with 1/ε∞ of exact exchange, in one snapshot of PET-MAD's zero-point and 300 K vibrations. The sheet is cut from the 2H crystal, as r²SCAN+rVV10 relaxes that. Its edges are the free sheet's in HSE06, each moved as spin–orbit coupling moves r²SCAN's. The code is our DFT code, but for the crystal, the spin–orbit shifts and the glass's ε∞, which are VASP's.", "check_against_measurements": {"summary": "This method failed its check, against 20 barriers for holes by photoemission on MoS₂ and WS₂ of one or more layers. A change of insulator was 1.31 eV off (root mean square), where 0.5 was allowed and predicting no change gives 1.28. The values were 1.0 eV off, and the worst, one each of TiO₂ and ZnO, 2.5 eV. Three changes of channel on silica were 0.95 eV off, against 0.57. Six conduction edges by internal photoemission were from 0.4 eV too low to 1.4 eV too high. These figures are from before hydrogen was tethered to the anions in the melt. The channel's gap, which the barrier for electrons subtracts, is unchecked, as are the density, the permittivity and the bonds.", "properties": {}}, "caveats": ["The barriers rest on the dipoles of the film's faces, which the potential and the assumed amount of hydrogen set, and the standard errors leave that out. The potential feels no long-range field, and nothing keeps a film unpolarised. So a stack's barriers are for the film's middle, between faces whose own can differ by 2 eV. An insulator that is grown on a sheet may meet it quite differently, and its screening of the sheet's gap isn't included.", "A stack has a gap if r²SCAN gives it over 0.3 eV at its one k-point. The others are averaged in, and the mean is unsound if they are the majority.", "By our own rule, a cell is partly crystallised if its cations' strongest Bragg peak is over half a perfect crystal's. Glassy ones have 0.15 to 0.4 of it, and some lie between.", "The hybrid's gaps of these glasses can miss those of real films by about 2 eV either way. Silica's is 9.9 eV against a measured 8.9 (Afanas'ev and Stesmans, 2000).", "The quick quench leaves defects in some films, such as molecules of water, or silicon with under four anions."], "this_stack": {"electron_barrier_ev": 2.678, "hole_barrier_ev": 3.789, "r2scan_gap_at_one_k_point_ev": 2.438}, "mean_of_all_stacks": {"electron_barrier_ev": 2.734, "hole_barrier_ev": 3.732, "percent_with_a_gap": 100.0}, "partly_crystallised": false, "strongest_bragg_peak_of_the_cations": 0.195, "closest_pair_across_without_hydrogen": {"atoms": "S–O", "angstrom": 2.78}, "hydrogens_on_no_anion": 0, "oxygens_with_two_or_more_hydrogens": 1, "silicons_with_under_four_anions": 0, "quench_ps": 15.0, "structure_from_learned_potential": {"lattice_angstrom": [[10.97, 0.0, 0.0], [-5.485, 9.5, 0.0], [0.0, 0.0, 25.794]], "sites_fractional": [["W", 0.147, 0.647, 0.0585], ["S", 0.8131, 0.313, 0.9982], ["S", 0.8135, 0.3149, 0.1185], ["W", 0.313, 0.979, 0.0588], ["S", 0.979, 0.6465, 0.998], ["S", 0.9788, 0.646, 0.1184], ["W", 0.1462, 0.1467, 0.0594], ["S", 0.8128, 0.8132, 0.9985], ["S", 0.8131, 0.8128, 0.1194], ["W", 0.3132, 0.4802, 0.0593], ["S", 0.9803, 0.1467, 0.9984], ["S", 0.9795, 0.1477, 0.1199], ["W", 0.4798, 0.8129, 0.0588], ["S", 0.1469, 0.4799, 0.9983], ["S", 0.1458, 0.4812, 0.1195], ["W", 0.4783, 0.3114, 0.0596], ["S", 0.1464, 0.9803, 0.9985], ["S", 0.1463, 0.9791, 0.1196], ["W", 0.646, 0.646, 0.0589], ["S", 0.3132, 0.3133, 0.9989], ["S", 0.3128, 0.3135, 0.1202], ["W", 0.8137, 0.9804, 0.0591], ["S", 0.48, 0.6459, 0.9983], ["S", 0.4805, 0.647, 0.1197], ["W", 0.6462, 0.1461, 0.0589], ["S", 0.3136, 0.8131, 0.998], ["S", 0.3131, 0.813, 0.1193], ["W", 0.812, 0.4795, 0.0586], ["S", 0.4798, 0.1465, 0.9984], ["S", 0.4793, 0.145, 0.1195], ["W", 0.9796, 0.8135, 0.0587], ["S", 0.6438, 0.4764, 0.9994], ["S", 0.6454, 0.4791, 0.119], ["W", 0.9803, 0.3133, 0.0589], ["S", 0.6471, 0.98, 0.9983], ["S", 0.6466, 0.9804, 0.1196], ["O", 0.4118, 0.5042, 0.4616], ["O", 0.6823, 0.9946, 0.6289], ["Be", 0.1021, 0.7997, 0.7033], ["O", 0.9457, 0.0841, 0.8309], ["O", 0.0731, 0.1853, 0.4531], ["Be", 0.9103, 0.3557, 0.7287], ["O", 0.656, 0.7431, 0.4571], ["Be", 0.4715, 0.8031, 0.737], ["Si", 0.5294, 0.1236, 0.4957], ["O", 0.8126, 0.3214, 0.5943], ["O", 0.3582, 0.7644, 0.7915], ["Si", 0.008, 0.1655, 0.7765], ["Be", 0.6811, 0.522, 0.3484], ["O", 0.6082, 0.4484, 0.2971], ["Be", 0.1371, 0.4312, 0.6548], ["O", 0.8553, 0.2106, 0.4192], ["Be", 0.5979, 0.668, 0.873], ["Be", 0.2427, 0.3731, 0.7456], ["Be", 0.9198, 0.7423, 0.3207], ["O", 0.695, 0.7171, 0.5623], ["Be", 0.7573, 0.9372, 0.7289], ["Si", 0.4484, 0.9678, 0.2949], ["O", 0.0807, 0.2876, 0.3641], ["O", 0.1852, 0.9272, 0.4019], ["Si", 0.6956, 0.3648, 0.5778], ["O", 0.6672, 0.1066, 0.49], ["Be", 0.5724, 0.8913, 0.5937], ["O", 0.5193, 0.086, 0.6711], ["O", 0.9834, 0.3043, 0.7751], ["Be", 0.1409, 0.2746, 0.5751], ["Be", 0.8207, 0.8745, 0.4387], ["O", 0.4548, 0.6462, 0.8629], ["Si", 0.8047, 0.6755, 0.5839], ["O", 0.2123, 0.4182, 0.532], ["Si", 0.1923, 0.5497, 0.5484], ["O", 0.5171, 0.6896, 0.7604], ["O", 0.0508, 0.102, 0.5511], ["Si", 0.6565, 0.0667, 0.6785], ["Si", 0.5384, 0.6021, 0.4236], ["O", 0.2603, 0.3481, 0.2912], ["Be", 0.1203, 0.4459, 0.3778], ["Be", 0.2566, 0.4464, 0.4693], ["Be", 0.9061, 0.3171, 0.6456], ["Be", 0.3411, 0.9467, 0.3997], ["O", 0.8526, 0.0605, 0.2943], ["Si", 0.3967, 0.6413, 0.806], ["O", 0.581, 0.2605, 0.5332], ["O", 0.1701, 0.2228, 0.7657], ["O", 0.0855, 0.0632, 0.3302], ["Si", 0.8361, 0.3413, 0.4009], ["O", 0.9673, 0.449, 0.3654], ["O", 0.4885, 0.6769, 0.3798], ["O", 0.7825, 0.5994, 0.2206], ["O", 0.3646, 0.7457, 0.6935], ["Be", 0.3016, 0.3188, 0.659], ["Be", 0.7438, 0.6637, 0.6924], ["Be", 0.9241, 0.3582, 0.2487], ["Be", 0.2276, 0.4758, 0.2824], ["O", 0.9095, 0.6441, 0.8413], ["Si", 0.2906, 0.7406, 0.6413], ["O", 0.5994, 0.063, 0.2661], ["O", 0.672, 0.6003, 0.9043], ["O", 0.8419, 0.82, 0.3126], ["Be", 0.9475, 0.3414, 0.5631], ["O", 0.0926, 0.5689, 0.8123], ["Be", 0.2752, 0.1455, 0.6178], ["O", 0.923, 0.8147, 0.4422], ["Si", 0.3693, 0.7075, 0.3605], ["O", 0.4379, 0.0395, 0.3502], ["O", 0.9183, 0.0482, 0.7301], ["Be", 0.2178, 0.6668, 0.4498], ["Be", 0.1312, 0.9525, 0.3464], ["O", 0.0373, 0.316, 0.6089], ["Be", 0.1715, 0.8256, 0.2643], ["O", 0.7947, 0.218, 0.6914], ["Si", 0.5161, 0.2315, 0.6768], ["Be", 0.1676, 0.5828, 0.2304], ["O", 0.3225, 0.9384, 0.2573], ["Si", 0.7403, 0.5912, 0.8512], ["O", 0.6713, 0.5589, 0.7375], ["Be", 0.6373, 0.7524, 0.5163], ["O", 0.464, 0.1129, 0.4384], ["Si", 0.9739, 0.1245, 0.5016], ["O", 0.9177, 0.2313, 0.5198], ["Si", 0.0734, 0.8355, 0.4499], ["O", 0.7053, 0.7038, 0.8222], ["O", 0.1442, 0.933, 0.5025], ["Be", 0.6897, 0.9826, 0.5013], ["O", 0.0156, 0.4365, 0.6843], ["Be", 0.7621, 0.0947, 0.2645], ["Be", 0.2647, 0.9696, 0.5397], ["O", 0.3172, 0.604, 0.2384], ["Be", 0.0876, 0.8635, 0.6256], ["O", 0.9681, 0.8115, 0.5797], ["Be", 0.4099, 0.8339, 0.5361], ["O", 0.0815, 0.4341, 0.2515], ["Si", 0.7065, 0.4465, 0.2521], ["O", 0.1136, 0.6912, 0.2276], ["O", 0.8519, 0.4605, 0.756], ["Be", 0.1996, 0.7088, 0.7844], ["O", 0.6265, 0.9545, 0.7274], ["O", 0.2119, 0.0015, 0.5917], ["O", 0.5777, 0.2895, 0.7343], ["O", 0.2609, 0.2706, 0.6042], ["O", 0.3568, 0.2043, 0.6721], ["O", 0.8144, 0.2172, 0.2257], ["O", 0.8475, 0.5982, 0.3444], ["O", 0.2231, 0.5828, 0.6122], ["Be", 0.6646, 0.1979, 0.2285], ["O", 0.789, 0.6373, 0.644], ["O", 0.254, 0.4067, 0.6876], ["O", 0.0749, 0.6853, 0.4587], ["O", 0.6868, 0.2893, 0.3744], ["Si", 0.692, 0.4326, 0.761], ["O", 0.6662, 0.4373, 0.8235], ["O", 0.6086, 0.524, 0.3965], ["O", 0.8533, 0.4435, 0.2714], ["O", 0.438, 0.8206, 0.313], ["O", 0.0934, 0.7412, 0.7568], ["O", 0.8713, 0.9929, 0.3913], ["O", 0.7746, 0.5257, 0.5564], ["Be", 0.9377, 0.9215, 0.7088], ["O", 0.5733, 0.8581, 0.5328], ["Be", 0.9775, 0.1729, 0.4046], ["O", 0.4054, 0.9812, 0.5243], ["O", 0.0282, 0.5028, 0.5378], ["O", 0.1747, 0.5086, 0.4368], ["O", 0.7719, 0.805, 0.7192], ["Be", 0.8237, 0.2394, 0.4767], ["Si", 0.9027, 0.9781, 0.3308], ["Be", 0.9796, 0.5959, 0.7862], ["Be", 0.9072, 0.5099, 0.3256], ["Be", 0.107, 0.4463, 0.7976], ["O", 0.0433, 0.8939, 0.6828], ["Be", 0.0662, 0.9636, 0.5516], ["Be", 0.1496, 0.2325, 0.3286], ["O", 0.3247, 0.7872, 0.4066], ["O", 0.6274, 0.3085, 0.2162], ["O", 0.1651, 0.7785, 0.6498], ["O", 0.7448, 0.1417, 0.8722], ["Be", 0.9749, 0.5342, 0.4847], ["O", 0.846, 0.3992, 0.4617], ["O", 0.4102, 0.8368, 0.5989], ["O", 0.2864, 0.6923, 0.5136], ["O", 0.2363, 0.5636, 0.3374], ["Be", 0.6585, 0.6882, 0.7645], ["O", 0.2651, 0.484, 0.7902], ["O", 0.6033, 0.3406, 0.6305], ["O", 0.8253, 0.9786, 0.49], ["Be", 0.5419, 0.1696, 0.3849], ["O", 0.0825, 0.825, 0.3095], ["H", 0.3955, 0.6913, 0.25], ["H", 0.356, 0.3678, 0.2877], ["H", 0.0119, 0.6441, 0.2248], ["H", 0.7572, 0.6657, 0.2342], ["H", 0.7379, 0.2224, 0.862], ["H", 0.9763, 0.738, 0.8527], ["H", 0.8802, 0.1055, 0.8487], ["H", 0.7144, 0.124, 0.9079]]}, "structure_after_r2scan": {"lattice_angstrom": [[10.97, 0.0, 0.0], [-5.485, 9.5, 0.0], [0.0, 0.0, 25.794]], "sites_fractional": [["W", 0.1332, 0.6267, 0.0562], ["S", 0.7996, 0.2932, 0.9956], ["S", 0.8002, 0.2949, 0.1166], ["W", 0.2997, 0.9592, 0.0569], ["S", 0.9658, 0.6273, 0.9956], ["S", 0.9658, 0.6255, 0.1169], ["W", 0.1328, 0.1266, 0.0574], ["S", 0.8005, 0.795, 0.9967], ["S", 0.7997, 0.7933, 0.118], ["W", 0.3003, 0.4601, 0.057], ["S", 0.9668, 0.1264, 0.9962], ["S", 0.9667, 0.1279, 0.1183], ["W", 0.4662, 0.7925, 0.0567], ["S", 0.1338, 0.4598, 0.9958], ["S", 0.1332, 0.4607, 0.1174], ["W", 0.4655, 0.2919, 0.0575], ["S", 0.1331, 0.9602, 0.9963], ["S", 0.1332, 0.9595, 0.1181], ["W", 0.6332, 0.6262, 0.0567], ["S", 0.2996, 0.2927, 0.9965], ["S", 0.2994, 0.2934, 0.1183], ["W", 0.8008, 0.9609, 0.0575], ["S", 0.4669, 0.6261, 0.996], ["S", 0.4672, 0.6266, 0.1178], ["W", 0.6327, 0.1268, 0.0568], ["S", 0.3002, 0.7933, 0.9956], ["S", 0.2998, 0.7923, 0.1175], ["W", 0.7986, 0.4598, 0.0563], ["S", 0.4658, 0.1262, 0.9961], ["S", 0.4658, 0.125, 0.1181], ["W", 0.9665, 0.7937, 0.0571], ["S", 0.6302, 0.4567, 0.9968], ["S", 0.6322, 0.4595, 0.1174], ["W", 0.9667, 0.2934, 0.0566], ["S", 0.6337, 0.9598, 0.9964], ["S", 0.6326, 0.96, 0.1178], ["O", 0.4119, 0.5089, 0.4613], ["O", 0.6832, 0.0026, 0.6283], ["Be", 0.1059, 0.8074, 0.7031], ["O", 0.9558, 0.0858, 0.8298], ["O", 0.0731, 0.187, 0.4539], ["Be", 0.9148, 0.362, 0.7301], ["O", 0.6573, 0.7478, 0.4572], ["Be", 0.4763, 0.8097, 0.7359], ["Si", 0.5366, 0.1419, 0.4971], ["O", 0.821, 0.3315, 0.5969], ["O", 0.3617, 0.7712, 0.7898], ["Si", 0.0148, 0.1724, 0.7764], ["Be", 0.6836, 0.5248, 0.3489], ["O", 0.6115, 0.4548, 0.2972], ["Be", 0.1424, 0.4386, 0.6557], ["O", 0.8575, 0.2153, 0.4199], ["Be", 0.5999, 0.6731, 0.8733], ["Be", 0.2493, 0.382, 0.7452], ["Be", 0.9184, 0.7429, 0.3204], ["O", 0.7011, 0.7262, 0.5626], ["Be", 0.7628, 0.9447, 0.7301], ["Si", 0.452, 0.9722, 0.2974], ["O", 0.0812, 0.2884, 0.3644], ["O", 0.1827, 0.9248, 0.401], ["Si", 0.7032, 0.3747, 0.5821], ["O", 0.6695, 0.1162, 0.4907], ["Be", 0.5725, 0.9017, 0.5926], ["O", 0.5231, 0.0941, 0.6724], ["O", 0.9887, 0.3104, 0.7765], ["Be", 0.1455, 0.2823, 0.5752], ["Be", 0.8207, 0.8788, 0.4387], ["O", 0.4593, 0.657, 0.8625], ["Si", 0.8109, 0.685, 0.5847], ["O", 0.2146, 0.4246, 0.5321], ["Si", 0.195, 0.5568, 0.5479], ["O", 0.5216, 0.696, 0.7599], ["O", 0.0517, 0.1068, 0.552], ["Si", 0.6603, 0.0739, 0.6789], ["Si", 0.5412, 0.6055, 0.4241], ["O", 0.2575, 0.346, 0.2899], ["Be", 0.1199, 0.4457, 0.3773], ["Be", 0.2569, 0.45, 0.469], ["Be", 0.9124, 0.3248, 0.6471], ["Be", 0.3231, 0.9231, 0.3925], ["O", 0.8531, 0.0627, 0.2948], ["Si", 0.4012, 0.6496, 0.8055], ["O", 0.5847, 0.2642, 0.5412], ["O", 0.1766, 0.2312, 0.7646], ["O", 0.0839, 0.064, 0.3308], ["Si", 0.8365, 0.344, 0.4002], ["O", 0.9689, 0.451, 0.3648], ["O", 0.4927, 0.6804, 0.3795], ["O", 0.782, 0.6007, 0.2189], ["O", 0.3731, 0.7551, 0.6913], ["Be", 0.3077, 0.3275, 0.6583], ["Be", 0.7514, 0.672, 0.6938], ["Be", 0.925, 0.3636, 0.248], ["Be", 0.2279, 0.4753, 0.2807], ["O", 0.9128, 0.6488, 0.8425], ["Si", 0.295, 0.7497, 0.6402], ["O", 0.602, 0.0682, 0.269], ["O", 0.6735, 0.6068, 0.9053], ["O", 0.8399, 0.8206, 0.3145], ["Be", 0.9517, 0.3476, 0.5641], ["O", 0.0973, 0.5762, 0.8123], ["Be", 0.2832, 0.1547, 0.6171], ["O", 0.923, 0.8195, 0.4431], ["Si", 0.3707, 0.7044, 0.3589], ["O", 0.4404, 0.0374, 0.355], ["O", 0.9237, 0.058, 0.7292], ["Be", 0.2141, 0.665, 0.4488], ["Be", 0.1287, 0.9536, 0.3454], ["O", 0.0428, 0.3231, 0.6098], ["Be", 0.1741, 0.8312, 0.2644], ["O", 0.7991, 0.2241, 0.6924], ["Si", 0.5215, 0.2402, 0.6792], ["Be", 0.1708, 0.5883, 0.2306], ["O", 0.3252, 0.9476, 0.2613], ["Si", 0.744, 0.5982, 0.8527], ["O", 0.677, 0.5655, 0.738], ["Be", 0.6457, 0.7642, 0.5164], ["O", 0.4832, 0.1623, 0.4427], ["Si", 0.9739, 0.1287, 0.5025], ["O", 0.9196, 0.2372, 0.5206], ["Si", 0.0722, 0.8376, 0.4501], ["O", 0.7083, 0.7099, 0.8229], ["O", 0.1458, 0.9384, 0.5017], ["Be", 0.6901, 0.9913, 0.5014], ["O", 0.0214, 0.4428, 0.6859], ["Be", 0.7639, 0.1004, 0.2659], ["Be", 0.2701, 0.9799, 0.5374], ["O", 0.3191, 0.6061, 0.2375], ["Be", 0.0947, 0.8732, 0.6252], ["O", 0.9746, 0.8198, 0.5797], ["Be", 0.4116, 0.8424, 0.5339], ["O", 0.0825, 0.4389, 0.251], ["Si", 0.7066, 0.4499, 0.2515], ["O", 0.1188, 0.6978, 0.2277], ["O", 0.855, 0.4655, 0.757], ["Be", 0.2027, 0.7163, 0.7844], ["O", 0.6313, 0.9608, 0.7273], ["O", 0.219, 0.0111, 0.5905], ["O", 0.578, 0.2938, 0.7375], ["O", 0.2663, 0.2784, 0.6036], ["O", 0.3632, 0.2139, 0.6718], ["O", 0.815, 0.2209, 0.2268], ["O", 0.85, 0.6004, 0.3453], ["O", 0.2273, 0.5917, 0.6114], ["Be", 0.6654, 0.2014, 0.2301], ["O", 0.7979, 0.65, 0.645], ["O", 0.2602, 0.4156, 0.6871], ["O", 0.0737, 0.6879, 0.459], ["O", 0.6895, 0.2907, 0.3717], ["Si", 0.6955, 0.4384, 0.7627], ["O", 0.6686, 0.4455, 0.8245], ["O", 0.6121, 0.5276, 0.3975], ["O", 0.8555, 0.45, 0.2705], ["O", 0.4383, 0.8216, 0.3127], ["O", 0.0954, 0.746, 0.7561], ["O", 0.8701, 0.9961, 0.392], ["O", 0.7804, 0.5335, 0.5585], ["Be", 0.944, 0.9314, 0.7085], ["O", 0.5747, 0.8654, 0.5324], ["Be", 0.9783, 0.1758, 0.4052], ["O", 0.4087, 0.9898, 0.5205], ["O", 0.0301, 0.5085, 0.538], ["O", 0.1718, 0.5078, 0.4369], ["O", 0.7789, 0.8132, 0.7207], ["Be", 0.8263, 0.2464, 0.477], ["Si", 0.9011, 0.9795, 0.3316], ["Be", 0.9828, 0.6018, 0.7869], ["Be", 0.9084, 0.5124, 0.3252], ["Be", 0.1122, 0.4529, 0.799], ["O", 0.0502, 0.9044, 0.6825], ["Be", 0.0698, 0.9704, 0.5509], ["Be", 0.1483, 0.233, 0.3282], ["O", 0.318, 0.7793, 0.4043], ["O", 0.6255, 0.3092, 0.2173], ["O", 0.1691, 0.7863, 0.6496], ["O", 0.7526, 0.1098, 0.8793], ["Be", 0.9729, 0.5375, 0.4852], ["O", 0.8459, 0.4035, 0.4612], ["O", 0.4105, 0.8486, 0.5971], ["O", 0.2881, 0.6983, 0.5125], ["O", 0.2384, 0.5608, 0.3366], ["Be", 0.6625, 0.6937, 0.7653], ["O", 0.27, 0.4914, 0.7901], ["O", 0.6171, 0.3559, 0.6361], ["O", 0.8242, 0.9834, 0.4909], ["Be", 0.5426, 0.1795, 0.3879], ["O", 0.0811, 0.8266, 0.3089], ["H", 0.399, 0.6934, 0.2482], ["H", 0.3499, 0.3596, 0.2831], ["H", 0.017, 0.6511, 0.2243], ["H", 0.7499, 0.6647, 0.2288], ["H", 0.7772, 0.2022, 0.8919], ["H", 0.9842, 0.7324, 0.8596], ["H", 0.8867, 0.0975, 0.8502], ["H", 0.7092, 0.0492, 0.9091]]}, "definitions": "The barrier for holes is the channel's valence edge less the insulator's, and that for electrons is the insulator's conduction edge less the channel's. By our own rule, the glass's valence edge passes over one filled level for every 20 anions, which in oxides usually puts it 0.2 to 0.7 eV under the highest, and with nitrogen can put it further. Its conduction edge passes over up to as many empty levels that are spread over fewer than ten atoms.", "run_times": ["r²SCAN and HSE06 on the channel in our DFT code, 2 runs (3 to 12 atoms): 22 to 28 s each on 16 vCPUs (AMD EPYC, Intel Xeon).", "melt, quench and vibrations of the glass with PET-MAD, 6 runs (138 atoms): 3,272 to 3,628 s each on 4 vCPUs (AMD EPYC).", "r²SCAN relaxation of the glass in our DFT code, 6 runs (138 atoms): 117 to 315 s each on 16 vCPUs (AMD EPYC).", "levels of the glass in our DFT code, once with HSE06 and twice with dielectric-dependent PBE0, 6 runs (138 atoms): 166 to 280 s each on 16 vCPUs (AMD EPYC, Intel Xeon).", "melt and quench of the film with PET-MAD, 16 runs (159 atoms): 1,668 to 4,202 s each on 4 vCPUs (AMD EPYC, Intel Xeon).", "relaxation of the sheet on the film with PET-MAD and D3, 16 runs (195 atoms): 290 to 954 s each on 4 vCPUs (AMD EPYC, Intel Xeon).", "r²SCAN+rVV10 relaxation of the stack in our DFT code, 16 runs (195 atoms): 58 to 148 s each on 16 vCPUs (AMD EPYC, Intel Xeon)."]}